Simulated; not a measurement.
{"formula": "LaMgMnGe2", "space_group": "I-4m2", "property": "orbital make-up of the electronic states", "method": {"name": "r²SCAN, with Löwdin's projections of the states", "program": "our DFT code", "known_error": "In our tests on 61 crystals, our DFT code and VASP agreed within 0.05 eV on a centre and 1 point on a share nine times in ten, but another choice of orbitals often changes a share by 10 to 60% of itself, and typically moves a centre by 0.1 eV, or by 0.3 for an early metal's d and 0.7 for a metal's p."}, "notes": ["Our DFT code projects the states on free atoms' orbitals, made orthogonal by Löwdin's method, and our own script averages over energy, so counts and shares are approximate.", "A shell's centre is the mean energy of the middle 80% of its filled states, over all its element's atoms, and its marks are the means around their 10% and 90% points. Its count includes its share of the bonds, so a formally empty shell has one too.", "Energies are from the Fermi level, and states are counted down to −12 eV, or −17 for La 5d, Ge 4s and Ge 4p. A shell may have gaps between its marks, so its centre is a mean and needn't be a level. Weight in a distant band can pull a mark far out, and the centre too.", "Densities of states are of both spins, and are converged to about 5%, except beside narrow peaks and in dips. Those at the Fermi level are averaged over about 0.1 eV, so beside a steep edge they take in its tail.", "The rest of the states lies in shells that aren't named, such as most elements' outer s, or in no orbital, as between the atoms. Most metals' empty p shells aren't projected on, so their neighbours' counts and shares take in part of that weight.", "The d shell of La is wide enough to take in part of the neighbours' states, so its weight in the filled states and at the Fermi level can be too high.", "The f shell of La is empty in the free atom, so its count is mixed in from other states, and its weight in the filled states and at the Fermi level depends much on the projection.", "The remaining notes are on the crystal's structure and ground state.", "r²SCAN can give a metal moments that are too large, or that the real one lacks, and can choose the wrong order."], "values": {"filled_shells": {"La 5d": {"electrons_per_atom": 2.3, "centre_eV": -2.53, "lower_mark_eV": -7.7, "upper_mark_eV": -0.6}, "La 4f": {"electrons_per_atom": 0.2, "centre_eV": -1.75, "lower_mark_eV": -5.1, "upper_mark_eV": -0.3}, "Mn 3d": {"electrons_per_atom": 5.6, "centre_eV": -3.39, "lower_mark_eV": -4.3, "upper_mark_eV": -1.4}, "Ge 4s": {"electrons_per_atom": 1.5, "centre_eV": -9.02, "lower_mark_eV": -10.3, "upper_mark_eV": -5.0}, "Ge 4p": {"electrons_per_atom": 3.4, "centre_eV": -2.91, "lower_mark_eV": -5.4, "upper_mark_eV": -1.2}}, "states_at_the_fermi_level_per_eV_per_atom": 0.29, "mean_states_per_eV_per_atom_in_ranges_from_the_fermi_level": {"−1.5 to 0 eV": 0.36, "−0.3 to 0 eV": 0.24, "0 to 0.3 eV": 0.42, "0 to 1.5 eV": 0.69}, "shares_at_the_fermi_level_percent": {"La 5d": 32, "Ge 4p": 25, "Mn 3d": 24, "La 4f": 5, "Ge 4s": 2, "the rest": 12}, "states_at_the_fermi_level_per_eV_per_atom_of_its_element": {"La 5d": 0.46, "La 4f": 0.079, "Mn 3d": 0.34, "Ge 4s": 0.017, "Ge 4p": 0.18}}, "structure": {"cell": {"a": 4.298, "c": 11.326}, "sites": [["La", "2a", 0, 0, 0], ["Mg", "2c", 0, 0.5, 0.25], ["Mn", "2d", 0, 0.5, 0.75], ["Ge", "4e", 0, 0, 0.3857]], "relaxed_in": "r²SCAN", "starting_structure": "a calculated one from the Open Quantum Materials Database"}, "ground_state": {"method": "r²SCAN", "program": "our DFT code", "energy_above_hull_meV_per_atom": 18, "magnetic_order": "ferromagnetic"}, "notes_on_the_results": {"notes": ["Within 1.5 eV of the Fermi level the density of states, per eV and atom and averaged over about 0.1 eV, is highest (1.07) at +1.15 eV. Within 1.5 eV of the Fermi level it is lowest (0.23) at −0.25 eV."]}, "run_times": {"this_property": ["Our DFT code, r²SCAN single point with density of states (5 atoms, 9×9×9 k-mesh, 16×16×16 k-mesh for the density of states, spin-polarised): 36 s on 16 vCPUs (AMD EPYC)."]}}